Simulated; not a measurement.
{"formula": "Sr2RhPt3Sb4", "space_group": "P-4m2", "property": "plasma frequency and Fermi velocity", "method": {"name": "r²SCAN", "program": "The DFT code and BoltzTraP2 26.3.1", "known_error": "In our tests on 28 metals, its plasma frequencies missed the measured ones by 13% in the median and were mostly too high, most of all in the magnets Fe and FeSn, at 1.7 and 2.6 times the measured."}, "notes": ["BoltzTraP2 interpolated the bands from 594 irreducible k-points. The sums over the Fermi surface are at 300 K, without spin–orbit coupling. The plasma frequency is Drude's, unscreened. All electrons are taken to have one mean free path λ, which isn't calculated. Correlations that make electrons heavier are left out."], "values": {"plasma_frequency_eV": 3.97, "rms_fermi_velocity_1e5_m_per_s": 5.0, "resistivity_times_mean_free_path_1e-16_ohm_m2": 17.1, "lowest_plasma_frequency_eV": 2.56, "highest_plasma_frequency_eV": 4.52, "resistivity_times_mean_free_path_along_best_axis_1e-16_ohm_m2": 12.8, "resistivity_times_mean_free_path_along_worst_axis_1e-16_ohm_m2": 52.3}, "structure": {"cell": {"a": 4.688, "c": 10.528}, "sites": [["Sr", "2g", 0, 0.5, 0.2437], ["Rh", "1a", 0, 0, 0], ["Pt", "1b", 0.5, 0.5, 0], ["Pt", "2g", 0, 0.5, 0.6261], ["Sb", "1c", 0.5, 0.5, 0.5], ["Sb", "1d", 0, 0, 0.5], ["Sb", "2g", 0, 0.5, 0.8779]], "relaxed_in": "r²SCAN", "starting_structure": "a calculated one from the Alexandria database"}, "ground_state": {"method": "r²SCAN", "program": "dft", "energy_above_hull_meV_per_atom": 28, "magnetic_order": "none"}, "notes_on_the_results": {"notes": ["The plasma frequency is 4.52 eV in the ab plane and 2.56 along c, with a root mean square of 3.97. On their own k-mesh, these sums have 0.56 states per eV and atom at the Fermi level.", "The resistivity times λ is 12.8 × 10⁻¹⁶ Ω m² in the ab plane and 52.3 along c, with a harmonic mean of 17.1."]}, "run_times": {"this_property": ["r²SCAN single point with band energies (10 atoms, 196 k-points, bands at 40 k-points): 30 s on 4 vCPUs (AMD EPYC).", "r²SCAN single point with band energies, 6 runs (10 atoms, 196 k-points): from 17 s (bands at 105 k-points) to 46 s (bands at 320 k-points) on 16 vCPUs, summing to 3.4 min.", "BoltzTraP2, band interpolation and Boltzmann transport, 4 runs (10 atoms): from 6 s (5 bands, 40 irreducible k-points) to 12 s (6 bands, 594 irreducible k-points) on 4 vCPUs (AMD EPYC), summing to 36 s.", "Together these used 59 vCPU-minutes."]}}